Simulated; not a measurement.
{"formula": "PrP5O14", "space_group": "P2_1/c", "property": "orbital make-up of the electronic states", "method": {"name": "r²SCAN, with Löwdin's projections of the states", "program": "our DFT code", "known_error": "In our tests on 61 crystals, our DFT code and VASP agreed within 0.05 eV on a centre and 1 point on a share nine times in ten, but another choice of orbitals often changes a share by 10 to 60% of itself, and typically moves a centre by 0.1 eV, or by 0.3 for an early metal's d and 0.7 for a metal's p."}, "notes": ["Our DFT code projects the states on free atoms' orbitals, made orthogonal by Löwdin's method, and our own script averages over energy, so counts and shares are approximate.", "A shell's centre is the mean energy of the middle 80% of its filled states, over all its element's atoms, and its marks are the means around their 10% and 90% points. Its count includes its share of the bonds, so a formally empty shell has one too.", "Energies are from the valence-band top, and states are counted down to −12 eV. A shell may have gaps between its marks, so its centre is a mean and needn't be a level. Weight in a distant band can pull a mark far out, and the centre too.", "The shares of the highest filled and the lowest empty state are means over any states that are degenerate with them. Those within 0.3 eV can differ, since a flatter band nearby can outweigh that state.", "The d shell of Pr is wide enough to take in part of the neighbours' states, so its weight in the filled states can be too high.", "The remaining notes are on the crystal's structure and ground state.", "Pr is calculated as trivalent, with its 4f electrons held in the core, so their moment and levels are left out. Its PAW file is pslibrary's, regenerated with an added f projector that was set by agreement with VASP.", "Pr's filled 4f level can really lie above the anions' bands, and narrow the gap greatly.", "The gap in r²SCAN is usually too narrow, unless a real 4f level lies inside it."], "caution": "Some of these results are doubtful; see the notes after them.", "values": {"filled_shells": {"Pr 5d": {"electrons_per_atom": 1.0, "centre_eV": -3.59, "lower_mark_eV": -5.7, "upper_mark_eV": -1.2}, "P 3p": {"electrons_per_atom": 1.1, "centre_eV": -5.89, "lower_mark_eV": -10.2, "upper_mark_eV": -1.8}, "O 2p": {"electrons_per_atom": 4.9, "centre_eV": -2.97, "lower_mark_eV": -7.4, "upper_mark_eV": -0.5}}, "shares_within_0.3_eV_of_the_valence_band_top_percent": {"O 2p": 97, "P 3p": 1, "the rest": 2}, "shares_within_0.3_eV_of_the_conduction_band_bottom_percent": {"Pr 5d": 25, "O 2p": 6, "P 3p": 3, "the rest": 66}, "shares_of_the_highest_filled_state_percent": {"O 2p": 98, "P 3p": 1, "the rest": 2}, "shares_of_the_lowest_empty_state_percent": {"Pr 5d": 6, "O 2p": 5, "P 3p": 1, "the rest": 88}}, "structure": {"cell": {"a": 8.811, "b": 9.082, "c": 13.104, "beta": 90.66}, "sites": [["Pr", "4e", 0.2232, 0.1905, 0.0016], ["P", "4e", 0.0101, 0.5077, 0.7058], ["P", "4e", 0.1865, 0.747, 0.4998], ["P", "4e", 0.2527, 0.5479, 0.1643], ["P", "4e", 0.276, 0.552, 0.8372], ["P", "4e", 0.4921, 0.0026, 0.8241], ["O", "4e", 0.0338, 0.6854, 0.9925], ["O", "4e", 0.083, 0.1189, 0.8482], ["O", "4e", 0.087, 0.114, 0.1528], ["O", "4e", 0.088, 0.5673, 0.205], ["O", "4e", 0.1325, 0.5995, 0.7731], ["O", "4e", 0.2104, 0.5863, 0.4983], ["O", "4e", 0.2685, 0.0944, 0.3836], ["O", "4e", 0.2815, 0.0891, 0.6088], ["O", "4e", 0.2749, 0.6924, 0.1008], ["O", "4e", 0.2962, 0.6832, 0.9136], ["O", "4e", 0.3605, 0.5794, 0.2572], ["O", "4e", 0.4141, 0.5815, 0.7664], ["O", "4e", 0.4171, 0.115, 0.1275], ["O", "4e", 0.4236, 0.1223, 0.8842]], "relaxed_in": "r²SCAN", "starting_structure": "a calculated one from the Materials Project"}, "ground_state": {"method": "r²SCAN", "program": "our DFT code", "energy_above_hull_meV_per_atom": 0, "magnetic_order_without_4f_moments": "none"}, "notes_on_the_results": {"notes": ["What a shell has below the lowest energy that is counted, as in the 2s bands of N, O and F, is left out, so its count can be short. That limit may run through a band here, so the marks and centres of P 3p may depend on it.", "The rest of the states lies in shells that aren't named, such as most elements' outer s, or in no orbital, as between the atoms. At the conduction-band bottom it is so large that the named shells are a poor description. Most metals' empty p shells aren't projected on, so their neighbours' counts and shares take in part of that weight."]}, "run_times": {"this_property": ["Our DFT code, r²SCAN single point with density of states (80 atoms, 3×3×3 k-mesh, 210-point k-mesh for the density of states): 7.4 min on 16 vCPUs (AMD EPYC)."]}}